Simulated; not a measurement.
{"step": "a step that breaks Si98–O105 and H238–H239 and forms Si98–H238, O105–Hf138 and O105–H239, which the search gave in place of Hf–O + H₂ → Hf–H + H–O", "site": "one of the stack's own Hf–O bonds", "place": "1.7 Å into the amorphous HfO₂ from interface 1, the upper (001) face of Si under HfO₂", "stack": "HfO₂ on Si(001)", "model": "The clean cell has 237 atoms and is 10.9 × 10.9 Å in the plane. It repeats 17 Å of Si and 14 Å of amorphous HfO₂, with no vacuum. The cell is a periodic stack of 17 Å of Si(001), at its own r²SCAN lattice in the plane, and 14 Å of amorphous HfO₂, of about 10.0 g/cm³. The channel's two faces have 24 Si–O and 4 Si–H bonds, and 2 Si–Si between their own atoms. The film has just enough oxygen to close every shell. The learned potentials NEP89 and PET-MAD melted the film and cooled it over about 160 ps, with restraints that kept the faces' chosen bonds, the layers and a small dipole, and kept it from crystallising. It was chosen from several such quenches for a clean gap and a weak field in the channel, in r²SCAN. r²SCAN made and undid 24 defects in it, to let it settle, and relaxed its atoms and its period. A real interface has many local structures, and this is only one model.", "method": "Plane-wave PAW DFT in our DFT code, with waves that fade out about a cutoff of 510 eV and end at 561, the one k-point (¼, ¼, ¼) and 0.01 eV of Gaussian smearing. A model of springs sketched routes for this step, with its possible partners and the sides from which they meet. PET-MAD and another learned potential followed those, and proposed 1 route. The meta-GGA r²SCAN took a single point at each one's top, and relaxed the ends of each, with all atoms free in a fixed lattice. It ran a climbing-image nudged elastic band of five inner images on 1 of them. The screened hybrid HSE06 then relaxed that route's ends and band again. The values in the double range-separated hybrid HISS are single points on HSE06's structures. The values in r²SCAN+rVV10 and the GGA RPBE are single points on r²SCAN's structures. The periodic images of each stage's fitted dipole are removed by this study's own model of layered dielectrics. Every functional's start, top and end were solved with a search for lower electronic states. This is one step at one site of one model, and another mechanism can be lower. The energies have no vibrations, tunnelling or temperature.", "known_errors": "Against 10 measured activation energies of H₂'s reaction with dangling bonds and of the H's loss, with zero-point terms, HSE06 was 0.35 eV off on average (16% of their size). That missed our marks, but beat predicting no change between like cases. The others' mean misses were: HISS 0.36 eV (17%), r²SCAN 0.39 eV (18%). At the Si and Ge of a channel, its barriers counted from H₂ in the gas were on average 0.33 eV too low (21%), and its energies to free an H atom 0.48 eV too high (18%). Some of the measured barriers count from H₂ dissolved in the oxide, which could move that first error by 0.1 eV (6%) either way. Those are all in Si, SiGe, SiC or SiO₂, and no other material's, passivant's or step's energy was checked. In 162 cases drawn at random, a wider search from another seed found a top over 0.1 eV lower in r²SCAN for 11, by up to 1.05 eV (65% of its barrier). In 124 cases, VASP's r²SCAN barrier on the same structures differed by 0.01 eV on average (0.9%).", "notes": ["The path was begun for the named step, so a more direct one between these ends can be much lower.", "In HSE06 and r²SCAN the step between the relaxed ends differs from its name, as Si98–O105 also breaks and Si98–H238 also forms.", "In HSE06 and r²SCAN no part of the molecule ends on the bond's own Hf138.", "In HSE06 and r²SCAN the program warned that an end may lie above its minimum, which would make the barrier from it too low.", "In HSE06 the path passes a well of at least 1.21 eV, so it is more than one step, and only one of its tops was climbed.", "In HSE06 the path dips at least 0.22 eV under its start on that side of the top, so the barrier from that dip is higher.", "In r²SCAN the path passes a well of at least 1.04 eV, so it is more than one step, and only one of its tops was climbed.", "In r²SCAN the path dips at least 0.14 eV under its start on that side of the top, so the barrier from that dip is higher.", "The two paths differ in whether O105–Hf138 changes, so some of the functionals' spread may come from that."], "conventions": "The reaction energy is the end's less the start's. Each is this route's own local minimum, with the reactants or the products side by side, and their lowest form can lie well under it. Atoms keep their numbers in the clean stack, but for added ones and the site's own H, which follow those, and z runs across the layers. Each near atom is given in one periodic image, so a bond may cross the cell's edge. An IAO charge is an atom's charge in our DFT code's intrinsic atomic orbitals.", "bonds_in_HSE06": {"broken": ["Si98–O105", "H238–H239"], "formed": ["Si98–H238", "O105–Hf138", "O105–H239"]}, "barrier_eV": {"HSE06": 2.27, "HISS": 2.42, "r²SCAN": 2.33, "r²SCAN+rVV10": 2.31, "RPBE": 2.18}, "reverse_barrier_eV": {"HSE06": 1.03, "HISS": 1.14, "r²SCAN": 0.98, "r²SCAN+rVV10": 0.95, "RPBE": 0.85}, "reaction_energy_eV": {"HSE06": 1.24, "HISS": 1.29, "r²SCAN": 1.35, "r²SCAN+rVV10": 1.36, "RPBE": 1.32}, "eV over the neutral site alone and H₂ in the gas": {"start": {"HSE06": 0.36, "HISS": 0.31, "r²SCAN": 0.29, "r²SCAN+rVV10": 0.18, "RPBE": 0.69}, "top": {"HSE06": 2.63, "HISS": 2.73, "r²SCAN": 2.62, "r²SCAN+rVV10": 2.48, "RPBE": 2.86}, "end": {"HSE06": 1.6, "HISS": 1.59, "r²SCAN": 1.65, "r²SCAN+rVV10": 1.54, "RPBE": 2.01}}, "agreement_of_the_functionals": {"spread_of_the_barrier": "0.24 eV, or 11% of HSE06's barrier", "all_give_the_reaction_energy_one_sign": true}, "paths": {"HSE06": {"distance_along_it_angstrom": [0.0, 5.22, 8.48, 11.69, 15.34, 19.04, 22.45], "uncorrected_energy_eV": [0.0, 0.99, 0.61, 0.95, -0.22, 2.28, 1.24], "lengths_angstrom": {"Si98–O105": [1.67, 1.65, 1.67, 1.68, 1.67, 1.95, 2.95], "Si98–H238": [3.75, 3.17, 2.81, 2.6, 3.05, 1.62, 1.5], "O105–Hf138": [2.86, 3.71, 3.18, 3.68, 3.15, 3.32, 2.3], "O105–H239": [2.68, 1.81, 2.52, 1.72, 2.62, 0.98, 0.96], "Hf138–H238": [3.79, 2.11, 2.43, 2.06, 2.83, 2.2, 3.96], "H238–H239": [0.75, 0.76, 0.75, 0.76, 3.92, 2.4, 2.16]}}, "r²SCAN": {"distance_along_it_angstrom": [0.0, 2.21, 6.26, 8.73, 13.31, 17.0, 20.26], "uncorrected_energy_eV": [0.0, 0.9, 0.76, 0.65, -0.14, 2.35, 1.36], "lengths_angstrom": {"Si98–O105": [1.68, 1.64, 1.66, 1.67, 1.67, 1.95, 2.96], "Si98–H238": [3.74, 3.28, 3.17, 2.5, 3.05, 1.61, 1.49], "O105–Hf138": [2.81, 3.34, 3.4, 3.28, 3.14, 3.28, 2.3], "O105–H239": [2.69, 2.3, 2.01, 2.31, 2.58, 0.99, 0.97], "Hf138–H238": [3.75, 2.48, 2.3, 2.37, 2.94, 2.21, 3.9], "H238–H239": [0.75, 0.75, 0.75, 0.75, 3.93, 2.41, 2.19]}}}, "hydrogen's_vibrations_in_r²SCAN": {"moving_atoms_with_all_others_held": ["H238", "H239"], "harmonic_modes_per_cm": {"start": [259, 418, 448, 548, 765, 4271], "top": [623, 857, 1066, 1073, 1607, 3237], "end": [424, 635, 938, 956, 2076, 3637], "H₂ in the gas": [4437]}, "note": "The top's unstable mode needs atoms that are held here, so it isn't among these, and the top's zero-point term keeps a mode too many.", "zero_point_energy_to_add_eV": {"barrier": {"H": 0.109, "D": 0.077}, "top_over_H₂_in_the_gas": {"H": 0.25, "D": 0.18}, "reverse_barrier": {"H": -0.013, "D": -0.009}, "reaction_energy": {"H": 0.121, "D": 0.086}}}, "rates": {"about": "Estimates as (kT/h) exp(−barrier/kT), with any zero-point term above, and with no entropy or tunnelling. They are for atoms that already lie as at that end, so the supply of a reactant isn't in them. A barrier under 0.15 eV has none, nor has a path with no top between its ends, or an end that is held or that lies over a dip. The isotope ratio is from the harmonic partition functions of the modes above. An error of 0.1 eV is a factor of 18 at 125 °C, and of 6 at 400 °C.", "reverse at 125 °C": {"log10_per_second": {"HSE06": 0.0, "HISS": -1.3, "r²SCAN": 0.7, "r²SCAN+rVV10": 1.1, "RPBE": 2.3}, "spread_in_decades": 3.6, "rate_over_that_with_D_for_every_moving_H": 1.2}, "reverse at 400 °C": {"log10_per_second": {"HSE06": 5.5, "HISS": 4.7, "r²SCAN": 5.9, "r²SCAN+rVV10": 6.1, "RPBE": 6.9}, "spread_in_decades": 2.2, "rate_over_that_with_D_for_every_moving_H": 1.2}}, "electrons_in_HSE06": {"gap of Si, eV": 1.13, "start": {"iao_charges": {"H238": -0.02, "H239": 0.04, "O105": -0.89, "Hf138": 1.53}}, "top": {"iao_charges": {"H238": -0.26, "H239": 0.4, "O105": -0.76, "Hf138": 1.44}}, "end": {"iao_charges": {"H238": -0.16, "H239": 0.41, "O105": -0.76, "Hf138": 1.51}}}, "ends_in_HSE06": {"start": [{"atom": "H238", "bonds_angstrom": {"H239": 0.75}}, {"atom": "H239", "bonds_angstrom": {"H238": 0.75}}, {"atom": "O105", "bonds_angstrom": {"Si98": 1.673, "Si103": 1.685}, "bond_angles_degrees": [141.6]}, {"atom": "Hf138", "bonds_angstrom": {"O144": 2.026, "O177": 2.04, "O200": 2.041, "O226": 2.138, "O214": 2.242, "O189": 2.365, "O109": 2.679}}], "end": [{"atom": "H238", "bonds_angstrom": {"Si98": 1.498}}, {"atom": "H239", "bonds_angstrom": {"O105": 0.962}}, {"atom": "O105", "bonds_angstrom": {"H239": 0.962, "Si103": 1.723, "Hf138": 2.296}, "bond_angles_degrees": [103.7, 116.3, 139.6]}, {"atom": "Hf138", "bonds_angstrom": {"O177": 2.038, "O144": 2.051, "O200": 2.062, "O226": 2.176, "O214": 2.234, "O105": 2.296, "O189": 2.349}}]}, "near_atoms_in_HSE06_angstrom": {"start": {"H239": [-0.81, 0.82, 0.51], "O105": [0.84, -0.85, -0.78], "O144": [-0.74, -0.36, 2.23], "Si103": [1.93, 0.36, -1.22], "H238": [-0.48, 1.45, 0.26], "Si98": [-0.3, -1.89, -1.43], "O114": [2.52, 0.91, 0.2], "Hf138": [0.75, -1.71, 1.94], "O109": [-0.86, -2.53, -0.04], "O110": [-3.26, 0.57, -0.11], "Hf182": [0.14, 1.77, 2.83], "O214": [1.6, 0.2, 2.74], "O192": [0.72, 3.07, 1.28], "H111": [-1.03, 3.35, -0.35], "Si99": [-2.89, 1.04, -1.61], "Si89": [-1.9, -0.74, -2.8], "O177": [2.77, -1.84, 1.75], "Si100": [-1.25, 2.81, -1.71], "Si92": [0.7, 1.88, -2.69], "O189": [-1.11, -2.91, 2.77], "Si93": [3.38, -0.81, -2.73], "Hf171": [-1.56, -1.05, 4.0], "Si84": [-0.57, 0.58, -4.23], "O226": [1.14, -3.79, 1.65], "Si90": [0.74, -3.54, -2.77], "O200": [0.85, -1.99, 3.96], "Si85": [2.05, -2.14, -4.19], "Hf166": [3.05, -3.98, 2.48]}, "top, those over 0.1 Å from the start": {"H239": [0.0, 0.0, 0.0], "O105": [0.37, -0.23, -0.88], "O144": [-0.55, -0.34, 2.02], "Si103": [1.87, 0.63, -1.28], "H238": [0.73, -2.28, -0.11], "Si98": [-0.31, -2.0, -1.32], "O114": [2.37, 1.09, 0.2], "Hf138": [1.0, -1.73, 2.01], "O109": [-1.49, -2.71, -0.47], "Hf182": [0.09, 1.66, 2.81], "O214": [1.68, 0.18, 2.89], "O192": [0.64, 3.02, 1.31], "H111": [-1.02, 3.22, -0.31], "O177": [2.84, -1.53, 1.41], "Si92": [0.68, 2.04, -2.81], "O189": [-1.0, -2.87, 2.66], "Si93": [3.29, -0.78, -2.67], "Hf171": [-1.55, -1.13, 3.88], "O226": [1.33, -3.88, 1.86], "O200": [1.08, -2.12, 4.03], "Hf166": [3.19, -4.39, 2.62]}, "end, those over 0.1 Å from the start": {"H239": [-0.07, -0.16, -0.14], "O105": [0.86, -0.33, 0.04], "O144": [-0.67, -0.22, 2.24], "Si103": [1.99, 0.46, -1.0], "H238": [0.51, -1.14, -1.97], "Si98": [-0.58, -2.16, -1.79], "O114": [2.86, 1.03, 0.27], "Hf138": [0.83, -1.6, 1.95], "O109": [-0.9, -2.49, -0.21], "O214": [1.69, 0.28, 2.8], "H111": [-1.14, 3.11, -0.26], "Si99": [-2.94, 0.95, -1.65], "Si89": [-2.11, -0.84, -2.96], "O177": [2.85, -1.77, 1.78], "Si100": [-1.3, 2.7, -1.68], "Si92": [0.67, 1.8, -2.63], "O189": [-1.04, -2.8, 2.72], "Si93": [3.23, -0.88, -2.64], "Si90": [0.65, -3.76, -2.91], "Si85": [1.96, -2.22, -4.18]}}, "run_times": ["r²SCAN relaxation in our DFT code (237 atoms): 120 s on 16 vCPUs (AMD EPYC).", "r²SCAN single point with a search for lower states in our DFT code, 4 runs (237 to 239 atoms): 243 to 480 s each on 16 vCPUs (AMD EPYC, Intel Xeon 6975P-C).", "sketches of the reaction's routes from a model of springs: 4 s on 2 vCPUs (AMD EPYC).", "searches for saddles and their ends with a learned potential, and not DFT (239 atoms): 9 s on one shared H100.", "search of the reaction's routes with the learned potential PET-MAD (239 atoms): 846 s on 16 vCPUs (AMD EPYC).", "r²SCAN single point in our DFT code (239 atoms): 143 s on 16 vCPUs (AMD EPYC 9755).", "r²SCAN relaxation of a reaction's end in our DFT code, 3 runs (239 atoms): 140 to 477 s each on 16 vCPUs (AMD EPYC, Intel Xeon).", "r²SCAN elastic band in our DFT code (239 atoms): 7,993 s on 16 vCPUs (Intel Xeon).", "r²SCAN relaxation of a reaction's end in our DFT code (239 atoms): 12 s on one H100.", "HSE06 relaxation in our DFT code (237 atoms): 712 s on 16 vCPUs (AMD EPYC).", "HSE06 single point with a search for lower states in our DFT code, 4 runs (237 to 239 atoms): 1,194 to 2,290 s each on 32 vCPUs (AMD EPYC, AMD EPYC 9755).", "HSE06 relaxation of a reaction's end in our DFT code (239 atoms): 1,542 s on 16 vCPUs (Intel Xeon).", "HSE06 relaxation of a reaction's end in our DFT code (239 atoms): 22 s on one H100.", "HSE06 elastic band in our DFT code (239 atoms): 432 s on one H100.", "HISS single point with a search for lower states in our DFT code, 4 runs (237 to 239 atoms): 1,365 to 2,661 s each on 32 vCPUs (AMD EPYC, Intel Xeon).", "RPBE single point with a search for lower states in our DFT code, 4 runs (237 to 239 atoms): 150 to 644 s each on 16 vCPUs (AMD EPYC, Intel Xeon).", "r²SCAN+rVV10 single point with a search for lower states in our DFT code, 4 runs (237 to 239 atoms): 201 to 354 s each on 16 vCPUs (AMD EPYC, AMD EPYC 9755, Intel Xeon 6975P-C).", "r²SCAN displacements of hydrogen in our DFT code, 3 runs (239 atoms): 553 to 971 s each on 16 vCPUs (AMD EPYC, AMD EPYC 9755, Intel Xeon)."]}